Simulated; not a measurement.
{"formula": "K3Ti2Br9", "space_group": "P2_1", "property": "band gap", "method": {"name": "HSE06, without phonons or spin–orbit coupling", "program": "dft", "known_error": "In our tests on 44 magnetic insulators of 3d metals, HSE06 missed the measured gap, mostly an edge of absorption, by 0.7 eV on average, and was usually too wide."}, "notes": ["Excitations within a partly filled d shell can absorb light far below this gap.", "Coordinates of k are in the reciprocal axes of the conventional cell.", "The remaining notes are on the crystal's structure and ground state.", "r²SCAN+U+rVV10 can choose the wrong magnetic order, or give one to a crystal that really has none.", "A U can give moments to a compound with one d electron that really has none, as it does the metal SrVO₃, and VO₂, whose ions really pair.", "With a U, an order of the d orbitals can distort a crystal far more than it really does."], "values": {"band_gap_eV": 2.57, "gap_type": "direct", "valence_top_at": "zone-boundary point k = (0.5, 0, −0.5)", "conduction_bottom_at": "zone-boundary point k = (0.5, 0, −0.5)", "least_direct_gap_eV": 2.57, "sizes_of_the_largest_moments_within_atomic_spheres_μB": {"Ti": 0.83}}, "structure": {"cell": {"a": 7.334, "b": 18.36, "c": 7.378, "beta": 119.69}, "sites": [["K", "2a", 0.0079, 0, 0.0069], ["K", "2a", 0.3249, 0.6886, 0.7046], ["K", "2a", 0.3406, 0.3124, 0.628], ["Ti", "2a", 0.3404, 0.9092, 0.6916], ["Ti", "2a", 0.3459, 0.0923, 0.6537], ["Br", "2a", 0.0192, 0.0033, 0.5577], ["Br", "2a", 0.1185, 0.8333, 0.3768], ["Br", "2a", 0.1311, 0.1601, 0.3114], ["Br", "2a", 0.2258, 0.8419, 0.9197], ["Br", "2a", 0.2276, 0.1713, 0.8505], ["Br", "2a", 0.3222, 0.6596, 0.2524], ["Br", "2a", 0.3278, 0.338, 0.1771], ["Br", "2a", 0.4551, 0.508, 0.0047], ["Br", "2a", 0.4563, 0.9911, 0.4641]], "relaxed_in": "r²SCAN+U+rVV10 (U = 1.4 eV on Ti)", "starting_structure": "a calculated one from the Materials Cloud three-dimensional crystals database, as copied in the data set Massive Atomic Diversity"}, "ground_state": {"method": "r²SCAN+U+rVV10", "program": "dft", "energy_above_hull_meV_per_atom": 0, "band_gap_eV": 1.68, "magnetic_order": "antiferromagnetic"}, "notes_on_the_results": {"notes": ["The valence bands are as high at the zone-boundary point k = (0, 0, 0.5), to within 0.01 eV.", "The remaining notes are on the crystal's structure and ground state.", "The crystal's relaxation began in space group P6_3/m with 28 atoms in the primitive cell, and didn't keep that symmetry."]}, "run_times": {"this_property": ["HSE06 single point with band energies (28 atoms, 10 k-points, bands at 8 k-points, spin-polarised): 3.6 min on 32 vCPUs (AMD EPYC)."]}}